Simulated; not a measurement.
{"formula": "SrIrSiO6", "space_group": "P312", "property": "electric field gradients and quadrupole couplings", "method": {"name": "r²SCAN", "program": "dft", "known_error": "These runs use the DFT code's usual PAW data, as the ground state did."}, "notes": ["The gradients are for atoms at rest. Vzz is the tensor's principal value of largest size. A coupling is the size of eQVzz/h, for the isotope's tabulated quadrupole moment Q (Stone, IAEA, INDC(NDS)-0833, 2021).", "Spin–orbit coupling is left out, which can move the gradients at and beside Ir. In our tests it moved some heavy elements' by next to nothing, and Bi's in Bi₂Se₃ by over half.", "The gradient at Ir depends on how its open d shell is filled, which spin–orbit coupling, left out here, can change. In our tests on four salts of Fe with nearly degenerate d orbitals, the splittings were mostly 1.6 to 3 times too large.", "The remaining notes are on the crystal's structure and ground state.", "The magnetic orders were compared without spin–orbit coupling, which is strong on Ir, and can change which is lowest.", "r²SCAN can choose the wrong magnetic order, or give one to a crystal that really has none."], "caution": "The crystal's structure or ground state is in some doubt; see the notes after the results.", "structure": {"cell": {"a": 4.951, "c": 5.405}, "sites": [["Sr", "1a", 0, 0, 0], ["Ir", "1d", "1/3", "2/3", 0.5], ["Si", "1f", "2/3", "1/3", 0.5], ["O", "6l", 0.386, 0.0212, 0.3124]], "relaxed_in": "r²SCAN", "starting_structure": "a calculated one from the Alexandria database"}, "values": {"sites": {"Sr": {"Vzz_1e21_V_per_m2": -7.87, "asymmetry": 0.01, "isotope": "87Sr", "quadrupole_coupling_size_MHz": 58.0, "highest_NQR_line_MHz": 9.67}, "Ir": {"Vzz_1e21_V_per_m2": 8.71, "asymmetry": 0.13, "Vzz_axis": "along c", "isotope": "191Ir", "quadrupole_coupling_size_MHz": 172, "highest_NQR_line_MHz": 86.1}, "Si": {"Vzz_1e21_V_per_m2": 0.38, "asymmetry": 0.12}, "O": {"Vzz_1e21_V_per_m2": 7.09, "asymmetry": 0.26, "isotope": "17O", "quadrupole_coupling_size_MHz": 4.39, "highest_NQR_line_MHz": 1.3}}}, "ground_state": {"method": "r²SCAN", "program": "dft", "energy_above_hull_meV_per_atom": 76, "magnetic_order": "antiferromagnetic"}, "notes_on_the_results": {"notes": ["By Löwdin's projections in the DFT code, Ir's d orbitals hold 6.57 electrons, and dxy + dx²−y² − (dxz + dyz)/2 − dz² is −0.05, with z along the axis of Vzz. These counts move charge from anions to cations, so they compare only between sites with like neighbours, and to about 0.03 electron. A positive imbalance makes Vzz more positive, but uneven p orbitals, which aren't counted, often outweigh it.", "The gradient at Ir is less sure than the known error says.", "The gradients are those of the magnetic state, whose order, uneven filling of the orbitals or slight distortion can give a site a gradient or an asymmetry that the structure's symmetry forbids. Where it makes a site's atoms differ, the largest is given. Vzz runs from +6.85 to +7.09 at O. An NQR line leaves out the hyperfine field of that order, which would split it.", "The remaining notes are on the crystal's structure and ground state.", "Without a U, the gap in r²SCAN of a compound with moments on an open d shell can be several times too narrow."]}, "run_times": {"this_property": ["r²SCAN single point with electric field gradients (18 atoms, 168 k-points, spin-polarised): 3.3 min on 4 vCPUs (Intel Xeon).", "r²SCAN single point (18 atoms, 168 k-points, spin-polarised): 24 s on 16 vCPUs (AMD EPYC).", "Together these used 20 vCPU-minutes."]}}